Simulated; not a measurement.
{"material": "HfO2 with Ca on 6.25% of the cation sites and compensating vacancies on 3.12% of the O sites, as a (111) film at -2% biaxial strain", "wanted": "its permittivity, stiffness and piezoelectric constants", "series": ["HfO2 with n Ca on cation sites and n anion vacancies, in a cell of 32 formula units, as a (111) film at -2% strain: the number n changes", "Fluorite oxides with 2 Ca on cation sites and 2 anion vacancies, in a cell of 32 formula units, as a (111) film at -2% strain: the host changes", "HfO2 with 2 X on cation sites and 2 anion vacancies, in a cell of 32 formula units, as a (111) film at -2% strain: the element X changes", "HfO2 with 2 Ca on cation sites and 2 anion vacancies, in a cell of 32 formula units, as a (111) film: the strain changes"], "method": "Plane-wave PAW DFT in our DFT code, at 0 K, in a neutral periodic cell of 32 formula units, Hf30Ca2O62, with a smooth cutoff centred at 570 eV (510 in HSE06). Structures were searched with the learned potential PET-MAD, and relaxed on the forces of r²SCAN+rVV10. The cations are in one fixed quasi-random arrangement. Vacancies and guest anions are on the lowest sites that a search of each stress-free phase found. The search for the tetragonal phase leans against forms in which Hf and Zr lose their eighth bond, so such a form can lie lower. The film is a bulk cell with no surfaces, whose plane is held at this strain from the same composition's stress-free polar phase (positive is tensile). It can stretch and shear out of that plane. The other phases are clamped to that plane, each in the lowest of the orientations that fit it best. One that wasn't found may last in an orientation that fits less well. Values in r²SCAN, PBEsol and LDA are each relaxed again in that functional, on its own lattice. Gaps are between the last filled and the first empty level on four k-points that include Γ, after a search for lower electronic states, and HSE06's are on the r²SCAN+rVV10 structures. Optical permittivities and Born charges are by perturbation theory, on k-points that our DFT code refines. The ions' harmonic response, the stiffness and the Berry phases are by finite differences on the k-point (¼, ¼, ¼).", "definitions": "Permittivities are relative and at fixed strain, stiffnesses are at fixed field, and piezoelectric constants are the proper ones. All are those of one domain, with no part from moving walls, hopping defects or a change of phase. Axes 1, 2 and 3 are x, y and z, which lie along or near each cell's a, b and c. In the polar phase a is the long axis, and c points along the polarisation as counted from the fluorite structure. The tetragonal phase has a cell like the fluorite's, and its fourfold axis is that of its largest shift, which is usually a. d33f is along the normal of the film, with the plane across it clamped. A mean is a third of the trace. Stiffnesses are the slopes of the stress in the strained state, and C13 is that of σ3. The effective polar frequency is that at which one vibration with all the Born charges' strength would give the ions' part of the permittivity. The shifts are means along axis 3, for a field or a strain along it, and linearity is tested only there. Coordinations are Hoppe's effective ones.", "known_errors": ["Mean errors of r²SCAN+rVV10 against measurements at room temperature, with marks that were set beforehand: monoclinic and polar fluorites' static permittivity, 17% on 4 values (mark 25%); bulk yttria-stabilised zirconia's static permittivity, 21% on 4 values (mark 20%) and 44% on 1 change with doping, which misses; doped tetragonal and cubic films' static permittivity, 41% on 6 values (mark 25%), which misses; yttria-stabilised zirconia's optical permittivity, 9% on 1 value (mark 10%).", "For HfO2 and its alloys alone, the sizes were off by these amounts: static permittivity −31 to +145% (8 values).", "For ZrO2 and its alloys alone, the sizes were off by these amounts: static permittivity −11 to +27% (6 values); optical permittivity +9% (1 value).", "Laboratories differ by up to about half on these permittivities. Stiffnesses, piezoelectric constants, strained films and uncompensated vacancies weren't checked against measurements.", "Against denser k-meshes, in one or two doped cells, the semilocal permittivities, stiffnesses and e33 moved by 0.2% at most, and the shears' e by under 2%, but the one k-point splits tetragonal HfO2's two equal principal values by up to 6%.", "In 16 polar cells VASP, along our DFT code's patterns of shifts, differed on average by 2.9% in the ions' part of ε33, 3.7% in e33 and 0.6% in C33.", "In 3 doped hafnias, the standard deviation between two or three quasi-random arrangements was 0 to 2% in the monoclinic phase's mean static permittivity, 1 to 5% in the polar one's, 18 to 39% in the tetragonal one's and 7 to 43% in e33.", "In 5 doped zirconias, the standard deviation between two or three quasi-random arrangements was 0 to 1% in the monoclinic phase's mean static permittivity, 1 to 10% in the polar one's, 2 to 7% in the tetragonal one's and 3 to 32% in e33."], "doubts": ["Some of these results are doubtful; see the notes after them."], "phases": {"polar orthorhombic (Pca2₁)": {"mean_static_permittivity": {"r²SCAN+rVV10": 19.9, "r²SCAN": 20.5, "PBEsol": 21.2, "LDA": 20.2}, "static_permittivity_normal_to_the_film": {"r²SCAN+rVV10": 21.7, "r²SCAN": 22.7, "PBEsol": 23.2, "LDA": 21.8}, "static_permittivity_11_22_33": {"r²SCAN+rVV10": [17.9, 20.1, 21.7], "r²SCAN": [18.4, 20.8, 22.3], "PBEsol": [19.0, 21.7, 22.8], "LDA": [18.0, 20.7, 21.9]}, "mean_optical_permittivity": {"r²SCAN+rVV10": 4.62, "r²SCAN": 4.59, "PBEsol": 5.01, "LDA": 5.04}, "e33_C_per_m2": {"r²SCAN+rVV10": -1.61, "r²SCAN": -1.39, "PBEsol": -1.5, "LDA": -1.73}, "e31_C_per_m2": {"r²SCAN+rVV10": -0.86, "r²SCAN": -1.01, "PBEsol": -0.83, "LDA": -0.63}, "e32_C_per_m2": {"r²SCAN+rVV10": -1.59, "r²SCAN": -1.54, "PBEsol": -1.52, "LDA": -1.54}, "e15_C_per_m2": {"r²SCAN+rVV10": -0.15, "r²SCAN": -0.22, "PBEsol": -0.15, "LDA": -0.06}, "e24_C_per_m2": {"r²SCAN+rVV10": 0.55, "r²SCAN": 0.56, "PBEsol": 0.59, "LDA": 0.62}, "d33f_pm_per_V": {"r²SCAN+rVV10": -3.7, "r²SCAN": -4.31, "PBEsol": -3.84, "LDA": -3.17}, "C11_C22_C33_GPa": {"r²SCAN+rVV10": [414, 388, 386], "r²SCAN": [398, 389, 392], "PBEsol": [392, 372, 372], "LDA": [423, 390, 383]}, "C23_C13_C12_GPa": {"r²SCAN+rVV10": [134, 139, 173], "r²SCAN": [134, 132, 164], "PBEsol": [132, 136, 167], "LDA": [140, 152, 185]}, "C44_C55_C66_GPa": {"r²SCAN+rVV10": [93, 88, 123], "r²SCAN": [91, 82, 117], "PBEsol": [86, 81, 114], "LDA": [90, 89, 123]}, "gap_eV": {"r²SCAN+rVV10": 4.0, "r²SCAN": 4.09, "PBEsol": 3.6, "LDA": 3.55, "HSE06": 5.16}, "lattice_constants_A": {"r²SCAN+rVV10": [5.197, 4.986, 5.057], "r²SCAN": [5.211, 5.0, 5.074], "PBEsol": [5.193, 4.987, 5.057], "LDA": [5.146, 4.946, 5.012]}, "what_explains_them_in_r²SCAN+rVV10": {"angles_deg": [88.4, 88.5, 88.6], "volume_per_cation_site_A3": 32.73, "density_g_per_cm3": 10.191, "by_element": {"Ca": {"coordination": 5.9, "bond_A": 2.286, "bader_charge_e": 1.58, "mean_born_charge_e": 2.56, "shift_against_O_pm_per_MV_per_cm": 0.73, "shift_against_O_pm_per_percent_of_strain": -1.9}, "Hf": {"coordination": 6.6, "bond_A": 2.111, "bader_charge_e": 2.72, "mean_born_charge_e": 5.14, "shift_against_O_pm_per_MV_per_cm": 0.73, "shift_against_O_pm_per_percent_of_strain": -1.12}, "O": {"coordination": 3.4, "bond_A": 2.115, "bader_charge_e": -1.37, "mean_born_charge_e": -2.57}}, "mean_stress_in_the_plane_GPa": -7.9, "anions'_mean_polar_shift_A": 0.279, "vacancies'_and_guest_anions'_sites": [{"what": "anion vacancy", "bonded_sites": ["Ca", "Hf", "Hf"], "nearest_dopant_A": 2.0, "nearest_vacancy_A": 6.8}, {"what": "anion vacancy", "bonded_sites": ["Ca", "Hf", "Hf"], "nearest_dopant_A": 2.0, "nearest_vacancy_A": 6.8}], "effective_polar_frequency_per_cm": 316, "ions'_part_of_the_permittivity_33": {"linear": 17.2, "between fields of ±1 MV/cm": 17.2}, "with_the_ions_clamped": {"e33_C_per_m2": 0.54, "C33_GPa": 455}, "ions'_part_of_e33_C_per_m2": {"linear": -2.14, "between strains of ±0.5%": -2.15}}}, "tetragonal (P4₂/nmc)": {"orientation": "It has its fourfold axis at about 55° to the film's normal.", "mean_static_permittivity": {"r²SCAN+rVV10": 22.1, "r²SCAN": 23.0, "PBEsol": 23.5, "LDA": 22.3}, "static_permittivity_normal_to_the_film": {"r²SCAN+rVV10": 24.1, "r²SCAN": 25.5, "PBEsol": 25.7, "LDA": 24.2}, "static_permittivity's_principal_values": {"r²SCAN+rVV10": [20.0, 21.9, 24.4], "r²SCAN": [20.7, 22.6, 25.7], "PBEsol": [21.4, 23.0, 26.0], "LDA": [20.3, 22.3, 24.4]}, "mean_optical_permittivity": {"r²SCAN+rVV10": 4.61, "r²SCAN": 4.59, "PBEsol": 5.0, "LDA": 5.02}, "gap_eV": {"r²SCAN+rVV10": 4.56, "r²SCAN": 4.6, "PBEsol": 4.04, "LDA": 4.0, "HSE06": 5.71}, "lattice_constants_A": {"r²SCAN+rVV10": [5.095, 5.065, 5.118], "r²SCAN": [5.11, 5.078, 5.134], "PBEsol": [5.094, 5.064, 5.117], "LDA": [5.047, 5.021, 5.07]}, "share_of_Hf_and_Zr_with_eight_bonds_of_those_that_vacancies_allow": {"r²SCAN+rVV10": 0.22, "r²SCAN": 0.22, "PBEsol": 0.22, "LDA": 0.27}, "what_explains_them_in_r²SCAN+rVV10": {"angles_deg": [86.9, 89.0, 88.9], "volume_per_cation_site_A3": 32.96, "density_g_per_cm3": 10.118, "by_element": {"Ca": {"coordination": 6.9, "bond_A": 2.367, "bader_charge_e": 1.6, "mean_born_charge_e": 2.54, "shift_against_O_pm_per_MV_per_cm": 0.73}, "Hf": {"coordination": 6.7, "bond_A": 2.124, "bader_charge_e": 2.72, "mean_born_charge_e": 5.16, "shift_against_O_pm_per_MV_per_cm": 0.63}, "O": {"coordination": 3.4, "bond_A": 2.132, "bader_charge_e": -1.37, "mean_born_charge_e": -2.58}}, "mean_stress_in_the_plane_GPa": -3.8, "anions'_mean_tetragonal_shift_along_a_b_c_A": [0.06, 0.07, 0.16], "vacancies'_and_guest_anions'_sites": [{"what": "anion vacancy", "bonded_sites": ["Ca", "Hf", "Hf", "Hf"], "nearest_dopant_A": 2.0, "nearest_vacancy_A": 3.2}, {"what": "anion vacancy", "bonded_sites": ["Ca", "Hf", "Hf", "Hf"], "nearest_dopant_A": 2.1, "nearest_vacancy_A": 3.2}], "effective_polar_frequency_per_cm": 294, "ions'_part_of_the_permittivity_33": {"linear": 16.4, "between fields of ±1 MV/cm": 16.5}}}, "monoclinic (P2₁/c)": {"not_found": "It distorted past our own limits for counting it as that phase. It ended 0.36 Å rms from the pure monoclinic phase, with 6 atoms over 0.7 Å from its sites, and 42% of the way to the polar phase."}}, "changes": {"from": "HfO2 with Ca on 6.25% of the cation sites and compensating vacancies on 3.12% of the O sites, as a (111) film at 0% biaxial strain", "the polar phase's static permittivity normal to the film": {"r²SCAN+rVV10": 0.5, "r²SCAN": 0.9, "PBEsol": 0.7, "LDA": 0.4, "methods_agree_on_the_sign": "yes"}, "the polar phase's e33, in C/m²": {"r²SCAN+rVV10": -0.46, "r²SCAN": -0.37, "PBEsol": -0.43, "LDA": -0.53, "methods_agree_on_the_sign": "yes"}, "the polar phase's d33 with its plane clamped, in pm/V": {"r²SCAN+rVV10": -1.92, "r²SCAN": -2.3, "PBEsol": -2.14, "LDA": -1.89, "methods_agree_on_the_sign": "yes"}, "the tetragonal phase's static permittivity normal to the film, with its fourfold axis at about 55° to the film's normal": {"r²SCAN+rVV10": -3.3, "r²SCAN": -1.7, "PBEsol": -3.3, "LDA": -7.8, "methods_agree_on_the_sign": "yes", "note": "In at least one method the other case's tetragonal cell is far from its pure phase."}}, "r²SCAN+rVV10_structure_of_the_polar_phase": {"cell_A": [[10.391, 0.126, 0.147], [0.119, 9.97, 0.147], [0.119, 0.126, 10.113]], "fractional_positions": {"Ca": "0.9889 0.9973 0.9888; 0.7606 0.4904 0.7478", "Hf": "0.9825 0.9910 0.5030; 0.0159 0.7545 0.7530; 0.0184 0.7579 0.2507; 0.9849 0.4852 0.9962; 0.9802 0.4935 0.5031; 0.0111 0.2569 0.7468; 0.0130 0.2676 0.2699; 0.7657 0.9828 0.7458; 0.7700 0.9933 0.2506; 0.7433 0.7672 0.0187; 0.7341 0.7611 0.4960; 0.7672 0.4904 0.2491; 0.7331 0.2556 0.0011; 0.7308 0.2583 0.5024; 0.4843 0.9902 0.9965; 0.4818 0.9940 0.4979; 0.5009 0.7649 0.7411; 0.5165 0.7595 0.2505; 0.4920 0.4931 0.0025; 0.4862 0.4887 0.5007; 0.5194 0.2571 0.7512; 0.5182 0.2571 0.2516; 0.2557 0.9892 0.7541; 0.2644 0.9865 0.2508; 0.2314 0.7572 0.0002; 0.2297 0.7585 0.4994; 0.2652 0.4883 0.7446; 0.2682 0.4903 0.2472; 0.2515 0.2642 0.9913; 0.2350 0.2583 0.4976", "O": "0.8603 0.8431 0.8721; 0.8798 0.8447 0.6238; 0.8722 0.8557 0.3770; 0.8770 0.8436 0.1332; 0.9378 0.5869 0.8239; 0.8173 0.5914 0.5524; 0.9365 0.5836 0.3117; 0.8130 0.5815 0.0606; 0.8808 0.3327 0.8849; 0.8808 0.3468 0.6218; 0.8673 0.3555 0.3801; 0.8880 0.3495 0.1313; 0.9308 0.0787 0.7799; 0.8072 0.0790 0.5567; 0.9386 0.0885 0.3128; 0.8162 0.0935 0.0777; 0.6164 0.8625 0.8738; 0.6270 0.8922 0.6252; 0.6160 0.8950 0.3737; 0.6312 0.9021 0.1260; 0.5701 0.6560 0.5759; 0.6865 0.6641 0.3132; 0.5718 0.6599 0.0677; 0.6138 0.3829 0.8804; 0.6235 0.3866 0.6213; 0.6196 0.3962 0.3731; 0.6362 0.3922 0.1272; 0.6758 0.1431 0.8293; 0.5633 0.1545 0.5722; 0.6829 0.1609 0.3221; 0.5585 0.1574 0.0717; 0.3650 0.8563 0.8742; 0.3742 0.8554 0.6229; 0.3689 0.8511 0.3754; 0.3857 0.8531 0.1221; 0.4554 0.5882 0.8183; 0.3215 0.5911 0.5698; 0.4345 0.5861 0.3138; 0.3175 0.5842 0.0662; 0.3730 0.3601 0.8707; 0.3804 0.3495 0.6230; 0.3698 0.3548 0.3735; 0.3867 0.3529 0.1230; 0.4219 0.0918 0.8221; 0.3117 0.0894 0.5742; 0.4300 0.0888 0.3205; 0.3063 0.0864 0.0696; 0.1209 0.8798 0.8691; 0.1291 0.8962 0.6236; 0.1174 0.8944 0.3759; 0.1379 0.8880 0.1293; 0.1926 0.6560 0.8179; 0.0684 0.6565 0.5720; 0.1870 0.6588 0.3219; 0.0700 0.6480 0.0739; 0.1257 0.3935 0.8733; 0.1336 0.3919 0.6259; 0.1200 0.4000 0.3752; 0.1323 0.3626 0.1223; 0.1643 0.1473 0.8482; 0.0644 0.1640 0.5570; 0.1835 0.1605 0.3142"}}, "notes_on_the_results": {"doubts": ["In every method the tetragonal cell has distorted with the cell's own period, and only 22 to 27% of the Hf and Zr that could have eight bonds keep them. That can halve its permittivity."]}, "run_times": ["one phase's search with PET-MAD, and its r²SCAN+rVV10 relaxations in our DFT code, 3 runs (94 atoms): 1,249 to 2,101 s each on 4 vCPUs (AMD EPYC).", "one phase's search with PET-MAD, and its r²SCAN+rVV10 relaxations in our DFT code, 3 runs (94 atoms): 1,727 to 3,082 s each on 8 vCPUs (AMD EPYC).", "one phase's r²SCAN+rVV10 relaxations in our DFT code as a clamped film, with starts and steps from PET-MAD, 3 runs (94 atoms): 192 to 720 s each on 8 vCPUs (AMD EPYC, Intel Xeon).", "r²SCAN+rVV10 relaxations and responses to fields and strains, for 2 phases, in our DFT code (94 atoms): 3,169 s on 16 vCPUs (AMD EPYC).", "the phases relaxed again in r²SCAN, in our DFT code, with steps from PET-MAD (94 atoms): 191 s on 8 vCPUs (Intel Xeon).", "r²SCAN relaxations and responses to fields and strains, for 2 phases, in our DFT code (94 atoms): 2,367 s on 16 vCPUs (Intel Xeon).", "the phases relaxed again in PBEsol, in our DFT code, with steps from PET-MAD (94 atoms): 112 s on 8 vCPUs (Intel Xeon).", "PBEsol relaxations and responses to fields and strains, for 2 phases, in our DFT code (94 atoms): 1,456 s on 16 vCPUs (Intel Xeon).", "the phases relaxed again in LDA, in our DFT code, with steps from PET-MAD (94 atoms): 172 s on 8 vCPUs (Intel Xeon).", "LDA relaxations and responses to fields and strains, for 2 phases, in our DFT code (94 atoms): 859 s on 16 vCPUs (AMD EPYC).", "HSE06 single points in our DFT code, with a search for lower electronic states (94 atoms): 1,148 s on 16 vCPUs (Intel Xeon)."]}